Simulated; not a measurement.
{"formula": "La2AcO4Br", "space_group": "P4/mmm", "property": "Bader charges", "method": {"name": "r²SCAN, with Bader's analysis of the density", "program": "our DFT code", "known_error": "In our tests on over 100 crystals, our DFT code's and VASP's mean charges of an element differed by 0.01 e in the median, and by about 0.3 e at most, in perchlorates, where our DFT code's match a calculation with all the electrons."}, "notes": ["A Bader charge is not an oxidation state: in a salt it's usually smaller, and in an alloy it also counts how the atoms share the space.", "Our own script averages the atoms' charges, and gives any maximum of the density on a bond between two like atoms of a non-metal or metalloid to those atoms.", "The values leave out spin–orbit coupling.", "The remaining notes are on the crystal's structure and ground state.", "The gap in r²SCAN is typically 20 to 30% too narrow, by our tests."], "values": {"mean_charges_e": {"La": 2.04, "Ac": 2.27, "O": -1.38, "Br": -0.83}, "mean_basin_volumes_Å3": {"La": 22.2, "Ac": 20.9, "O": 15.2, "Br": 40.7}}, "structure": {"cell": {"a": 4.156, "c": 9.654}, "sites": [["La", "2g", 0, 0, 0.2669], ["Ac", "1c", 0.5, 0.5, 0], ["O", "4i", 0, 0.5, 0.1621], ["Br", "1d", 0.5, 0.5, 0.5]], "relaxed_in": "r²SCAN", "starting_structure": "a calculated one from the Alexandria database"}, "ground_state": {"method": "r²SCAN", "program": "our DFT code", "energy_above_hull_meV_per_atom": 44, "magnetic_order": "none"}, "run_times": {"this_property": ["Our DFT code, r²SCAN single point with Bader charges (8 atoms, 256 k-points): 14 s on 4 vCPUs (Intel Xeon)."]}}